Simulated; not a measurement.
{"formula": "FrTbO2", "space_group": "P6_3/mmc", "property": "band gap", "method": {"name": "HSE06, without phonons or spin–orbit coupling, but for the values that name the coupling", "program": "our DFT code", "known_error": "In our tests on six semiconductors with 4f electrons in the core, HSE06's gap was narrower than the measured one, mostly an edge of absorption, by 0.35 eV on average and by up to 0.6."}, "notes": ["Real 4f levels can lie within the gap, and absorb light below it.", "The remaining notes are on the crystal's structure and ground state.", "Nearly all the compounds of Fr from which the hull is built are copies of like elements' compounds, so a missing competing phase is likelier than usual.", "Tb is calculated as trivalent, with its 4f electrons held in the core, so their moment and levels are left out. Its PAW file is pslibrary's, regenerated with an added f projector that was set by agreement with VASP.", "The ground state's values with spin–orbit coupling are our DFT code's without it, plus the changes that VASP finds in r²SCAN, since our DFT code can't add it with our PAW files that hold 4f electrons in the core."], "values": {"band_gap_eV": 3.95, "gap_type": "indirect", "valence_top_at": "Γ", "conduction_bottom_at": "M", "least_direct_gap_eV": 4.22, "least_direct_gap_at": "M", "band_gap_with_spin_orbit_eV": 3.87, "least_direct_gap_with_spin_orbit_eV": 4.14}, "structure": {"cell": {"a": 3.591, "c": 13.923}, "sites": [["Fr", "2c", "1/3", "2/3", 0.25], ["Tb", "2a", 0, 0, 0], ["O", "4f", "1/3", "2/3", 0.5801]], "relaxed_in": "r²SCAN", "starting_structure": "a guess, made by putting other elements into another crystal's structure, with its cell estimated from like compounds, by learned potentials and a fit to DFT's volumes"}, "ground_state": {"method": "r²SCAN", "program": "our DFT code", "energy_above_hull_meV_per_atom": 24, "band_gap_eV": 3.17, "band_gap_with_spin_orbit_eV": 3.09, "magnetic_order_without_4f_moments": "none"}, "notes_on_the_results": {"notes": ["The gap with spin–orbit coupling is HSE06's, less the 0.08 eV that the coupling takes from the gap in VASP's r²SCAN on this structure. That is only an estimate. The least direct gap with it is estimated in the same way. The coupling can't be added in our DFT code, since our PAW files with 4f electrons in the core are only scalar-relativistic.", "The remaining notes are on the crystal's structure and ground state.", "Tb's filled 4f level can really lie above the anions' bands, and narrow the gap greatly. Tb₂O₃'s measured optical gap is 3.8 eV (quoted by Gillen et al., arXiv:1208.0503), while in our test HSE06 gave 5.1 with Tb's 4f shell frozen."]}, "run_times": {"this_property": ["Our DFT code, HSE06 single point with band energies (8 atoms, 54 k-points, bands at 3 k-points): 2.1 min on 16 vCPUs (Intel Xeon)."]}}